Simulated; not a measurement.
{"formula": "Ag2GeS3", "space_group": "Imm2", "property": "electronic permittivity and Born charges", "method": {"name": "HSE06 perturbation theory, with the ions held, on the structure from r²SCAN", "program": "dft", "known_error": "In our tests of HSE06 on 19 crystals without moments, the electronic permittivity was typically 2% from the measured one, and at worst 35% too low."}, "notes": ["The indices and the reflectance, at normal incidence, hold well below the gap and above the vibrations, and the polarisability is by Clausius and Mossotti's relation. A single permittivity is a mean over directions, and the single index and the reflectance follow from the mean electronic permittivity. The principal indices are listed lowest first, and the birefringence is their spread.", "Tensors have x along a and y in the plane of a and b, and a Born tensor is that of the atom at its site's listed position, with a row for each direction of the field. An element's sites are numbered in the structure's order.", "The structure's stability wasn't tested in HSE06.", "The remaining notes are on the crystal's structure and ground state.", "r²SCAN puts Cu's and Ag's filled d levels too high, so such a compound's gap is typically 0.6 to 1.1 eV too narrow, and can close."], "caution": "Some of these results are doubtful; see the notes after them.", "structure": {"cell": {"a": 3.761, "b": 11.754, "c": 6.039}, "sites": [["Ag", "4d", 0, 0.342, 0], ["Ge", "2a", 0, 0, 0.028], ["S", "2b", 0, 0.5, 0.2902], ["S", "4d", 0, 0.1575, 0.2161]], "relaxed_in": "r²SCAN", "starting_structure": "a calculated one from the Alexandria database"}, "values": {"electronic_permittivity": 6.58, "refractive_index": 2.57, "principal_refractive_indices": [2.536, 2.568, 2.593], "birefringence": 0.057, "reflectance_below_the_gap": 0.193, "electronic_polarisability_Å3_per_formula_unit": 20.7, "electronic_permittivity_tensor": [[6.6, 0, 0], [0, 6.43, 0], [0, 0, 6.72]], "born_charges_e": [{"site": "Ag", "mean": 1.13, "tensor": [[1.04, 0, 0], [0, 1.15, -0.01], [0, -0.15, 1.21]]}, {"site": "Ge", "mean": 3.02, "tensor": [[3.84, 0, 0], [0, 2.97, 0], [0, 0, 2.26]]}, {"site": "S1", "mean": -2.05, "tensor": [[-3.51, 0, 0], [0, -1.05, 0], [0, 0, -1.6]]}, {"site": "S2", "mean": -1.62, "tensor": [[-1.2, 0, 0], [0, -2.11, -0.47], [0, -0.44, -1.54]]}]}, "ground_state": {"method": "r²SCAN", "program": "dft", "energy_above_hull_meV_per_atom": 28, "magnetic_order": "none"}, "notes_on_the_results": {"notes": ["Those differ slightly, which adds to the error of any difference between the runs, and can by itself fail a check.", "The field's first k-mesh was too coarse, so HSE06's response is from a finer one.", "Where the gap without exact exchange is narrow or closed, as it is here, HSE06's electronic permittivity can be far off.", "The remaining notes are on the crystal's structure and ground state.", "The crystal lies 28 meV per atom above another structure of this formula, one from our own calculations in space group Cc.", "Another structure of this formula, one from the Materials Project in space group Cmc2_1, lies 22 meV per atom below the crystal."]}, "run_times": {"this_property": ["HSE06 single point (6 atoms, 72 k-points): 12 s on 16 vCPUs (AMD EPYC).", "HSE06 DFPT permittivity and Born charges with their ground state (6 atoms, 72 k-points): 1.8 h on 16 vCPUs (AMD EPYC).", "HSE06 DFPT permittivity and Born charges with their ground state (6 atoms, 243 k-points, further k-points of its own for the field's response): 2.4 min on 32 vCPUs (AMD EPYC).", "Together these used 31 vCPU-hours."]}}